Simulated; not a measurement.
{"formula": "Cs2U3OsO12", "space_group": "R-3m", "property": "electric field gradients and quadrupole couplings", "method": {"name": "r²SCAN", "program": "dft", "known_error": "These runs use the DFT code's usual PAW data, as the ground state did."}, "notes": ["The gradients are for atoms at rest. Vzz is the tensor's principal value of largest size. A coupling is the size of eQVzz/h, for the isotope's tabulated quadrupole moment Q (Stone, IAEA, INDC(NDS)-0833, 2021). A site's number counts its element's sites in the structure's order.", "Spin–orbit coupling is left out, which can move the gradients at and beside U and Os. In our tests it moved some heavy elements' by next to nothing, and Bi's in Bi₂Se₃ by over half.", "We haven't compared a gradient at Os with measurement, so the known error doesn't cover it.", "The gradient at Os depends on how its open d shell is filled, which spin–orbit coupling, left out here, can change. In our tests on four salts of Fe with nearly degenerate d orbitals, the splittings were mostly 1.6 to 3 times too large.", "The remaining notes are on the crystal's structure and ground state.", "A partly filled 5f shell has several states in r²SCAN, and a calculation can end in one that is up to 0.1 eV per atom above the lowest, with another gap and another ranking of the magnetic orders.", "The ground state's moments on uranium are the spins alone, without the orbital moments that spin–orbit coupling brings. The real moments on uranium, and their order, may be quite different, or they may vanish.", "Without a U, r²SCAN can turn an insulating oxide or halide with moments into a metal.", "The magnetic orders were compared without spin–orbit coupling, which is strong on Os, and can change which is lowest.", "r²SCAN can give a metal moments that are too large, or that the real one lacks, and can choose the wrong order."], "caution": "Some of these results are doubtful; see the notes after them.", "values": {"sites": {"Cs": {"Vzz_1e21_V_per_m2": 0.71, "asymmetry": 0.07, "isotope": "133Cs", "quadrupole_coupling_size_MHz": 0.059, "highest_NQR_line_MHz": 0.013}, "U": {"Vzz_1e21_V_per_m2": null}, "Os": {"Vzz_1e21_V_per_m2": 1.22, "asymmetry": 0.62, "Vzz_axis": "at 41° to its shortest bond (to O)", "isotope": "189Os", "quadrupole_coupling_size_MHz": 25.4, "highest_NQR_line_MHz": 13.5}, "O1": {"Vzz_1e21_V_per_m2": 5.61, "asymmetry": 0.19, "isotope": "17O", "quadrupole_coupling_size_MHz": 3.47, "highest_NQR_line_MHz": 1.03}, "O2": {"Vzz_1e21_V_per_m2": 1.85, "asymmetry": 0.26, "isotope": "17O", "quadrupole_coupling_size_MHz": 1.14, "highest_NQR_line_MHz": 0.339}}}, "structure": {"cell": {"a": 7.861, "c": 18.331}, "sites": [["Cs", "6c", 0, 0, 0.3716], ["U", "9d", 0.5, 0, 0.5], ["Os", "3a", 0, 0, 0], ["O", "18h", 0.1174, 0.8826, 0.9403], ["O", "18h", 0.1273, 0.8727, 0.1939]], "relaxed_in": "r²SCAN", "starting_structure": "a calculated one from the Alexandria database"}, "ground_state": {"method": "r²SCAN", "program": "dft", "energy_above_hull_meV_per_atom": 20, "magnetic_order": "antiferromagnetic", "kind_of_order_is_decided_in_this_method": false}, "notes_on_the_results": {"notes": ["In 10²¹ V/m², Vzz comes out as +8.32 (asymmetry 0.05) at U. That isn't given as a value, since the f shell may be partly filled, and this calculation can't be relied on for which of its orbitals are filled.", "By Löwdin's projections in the DFT code, Os's d orbitals hold 5.62 electrons, and dxy + dx²−y² − (dxz + dyz)/2 − dz² is −0.02, with z along the axis of Vzz. These counts move charge from anions to cations, so they compare only between sites with like neighbours, and to about 0.03 electron. A positive imbalance makes Vzz more positive, but uneven p orbitals, which aren't counted, often outweigh it.", "At Cs, O1 and O2, a coarser mesh of k-points may change the gradient by up to a quarter, or by 0.04 × 10²¹ V/m² where it is small.", "The gradients are those of the magnetic state, whose order, uneven filling of the orbitals or slight distortion can give a site a gradient or an asymmetry that the structure's symmetry forbids. Where it makes a site's atoms differ, the largest is given. Vzz runs from +7.55 to +8.32 at U and from +1.61 to +1.85 at O2. An NQR line leaves out the hyperfine field of that order, which would split it.", "The remaining notes are on the crystal's structure and ground state.", "The magnetic order is undecided, since the lowest states are too close to rank with confidence.", "In its magnetic order, a distortion strains the crystal by up to 0.3% and shifts atoms by up to 0.03 Å, which is averaged out in the structure that is given.", "The ground state's Fermi level lies less than 0.1 eV above a gap of about 0.6 eV, with 2 electrons between them for every 36 atoms, and less than 0.1 eV below a gap of about 0.3 eV, with 2 holes between them for every 36 atoms. r²SCAN puts the filled 5f levels of uranium too high and the empty ones too low, which can close a gap."]}, "run_times": {"this_property": ["r²SCAN single point with electric field gradients (36 atoms, 160 k-points, spin-polarised): 5.3 min on 16 vCPUs (Intel Xeon).", "r²SCAN single point with electric field gradients on a coarser k-mesh as a check (36 atoms, 96 k-points, spin-polarised): 7.4 min on 16 vCPUs (Intel Xeon).", "r²SCAN single point (36 atoms, 160 k-points, spin-polarised): 5.9 min on 16 vCPUs (Intel Xeon).", "Together these used 5.0 vCPU-hours."]}}